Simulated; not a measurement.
{"formula": "AlP", "space_group": "F-43m", "property": "relaxed structure and ground state", "method": {"name": "rVV10", "program": "VASP 6.6.1", "in_general": "The crystal is relaxed with density functional theory in VASP, a plane-wave PAW code, using rVV10, a nonlocal van der Waals functional, with spin. DFT starts from a learned potential's guess (PET-MAD or PET-OMat) where that lies near the starting structure, and from the starting structure too where the guess goes far. A few collinear magnetic orders are tried wherever a moment survives, and the relaxation keeps the starting symmetry unless such an order lowers it. All this is at 0 K, for perfectly ordered crystals, without zero-point energy, spin–orbit coupling or a Hubbard U. VASP gives the energies, forces and stresses, and our own optimiser moves the atoms and the cell, with the stress corrected for the finite cutoff."}, "structure": {"cell": {"a": 5.52}, "sites": [["Al", "4a", 0, 0, 0], ["P", "4c", 0.25, 0.25, 0.25]], "relaxed_in": "rVV10", "starting_structure": "a measured one from the Crystallography Open Database", "before_relaxation": {"space_group": "F-43m", "cell": {"a": 5.451}, "sites": [["Al", "4a", 0, 0, 0], ["P", "4c", 0.25, 0.25, 0.25]]}}, "values": {"volume_Å3_per_atom": 21.03, "density_g_per_cm3": 2.29, "formation_energy_eV_per_atom": -0.683, "band_gap_eV": 1.69, "least_direct_gap_eV": 2.96, "magnetic_order": "none"}, "measured": ["Measured at an unlisted temperature: a = 5.451 Å (Wyckoff, Crystal Structures, volume 1, 1963; COD 9008831). That cell is probably in the old kX units, and so may be 0.2% too short. The relaxed volume is 3.9% larger."], "notes_on_the_results": {"notes": ["Relaxed AlP: space group F-43m, 2 atoms in the primitive cell, 21.03 Å³ per atom, 2.29 g/cm³", "Neighbours: Al has 4 P at 2.39 Å [AlP₄ tetrahedron]. P has 4 Al at 2.39 Å. The shortest Al–Al distance is 3.90 Å.", "Formation energy: −0.683 eV per atom, from fcc Al (space group Fm-3m) and black P (space group Cmce; measured enthalpies start from red P or else from white P, which lies higher).", "Magnetism: no moments survive from a start with parallel spins.", "Band gap (rVV10): 1.69 eV, indirect, from Γ to X. The least direct gap is 2.96 eV, at Γ."]}, "run_times": {"this_calculation": ["The learned potential PET-MAD, first guess at the structure, which DFT may not use (2 atoms): 13 s on 4 vCPUs (AMD EPYC).", "VASP, rVV10 single point, 2 runs (2 atoms): 7 s (5×5×5 k-mesh, spin-polarised, light settings) and 10 s (8×8×8 k-mesh) on 16 vCPUs.", "The learned potential PET-OMat, finite-difference Hessian to precondition DFT's relaxation (2 atoms): 10 s on 4 vCPUs (AMD EPYC).", "VASP, rVV10 relaxation (2 atoms, 5×5×5 k-mesh, 2 steps): 10 s on 16 vCPUs (AMD EPYC).", "VASP, rVV10 single point with band energies (2 atoms, 6×6×6 k-mesh, bands at 120 k-points): 23 s on 16 vCPUs (AMD EPYC).", "Together these used 15 vCPU-minutes."]}}